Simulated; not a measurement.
{"series": "The step along [0001] between (10-10) terraces, on the (2-1-10) faces of hcp crystals", "what_changes": "the crystal", "about": "These values are gathered from the members' own records, and the series may have further members that aren't given here. A pair of members is compared in the methods that have both. The methods disagree on it if two put it in opposite orders, each by more than any stated margin, and it's otherwise too close to tell if one is within that margin. Signs are counted likewise. A percentage is null where the mean size is within the margin. Agreement between methods doesn't show that they're right.", "quantities": [{"quantity": "the step's energy, in meV/Å, with its lowest ending", "methods_and_checks": [{"for": ["Co"], "about": "Single points in VASP on PBEsol's structures, each stretched to the method's own bulk lattice, at 0 K and with no reconstruction. The slabs are about 18 Å thick, with 0.3 eV of smearing. The method missed our check against 13 measured step energies: r²SCAN+rVV10 was within 20% on Cu, Ag, Pt and Pb, but far off on TiN(111) and Nb(110). Its dipoles were 28% and 76% under two measured ones. For cobalt, r²SCAN+rVV10 may be unreliable. Unlike PBEsol, RPBE and the LDA, it puts the fcc crystal below the hcp one in our runs, and its energies of steps on fcc Co(100) are 53 to 71% above PBEsol's."}, {"for": ["Ru"], "about": "Single points in VASP on PBEsol's structures, each stretched to the method's own bulk lattice, at 0 K and with no reconstruction. The slabs are about 18 Å thick, with 0.3 eV of smearing. The method missed our check against 13 measured step energies: r²SCAN+rVV10 was within 20% on Cu, Ag, Pt and Pb, but far off on TiN(111) and Nb(110). Its dipoles were 28% and 76% under two measured ones."}], "members": [{"member": "Co", "r²SCAN+rVV10": 124.5, "PBEsol": 162.5, "RPBE": 121.4, "LDA": 182.0}, {"member": "Ru", "note": "Of the first ending: In r²SCAN+rVV10, spin lowers the thinner slab by 94 meV for each period of step, so that method's values, which are without spin, aren't of its lowest state. The other methods weren't tried with spin.", "r²SCAN+rVV10": 275.8, "PBEsol": 270.5, "RPBE": 225.2, "LDA": 283.0}], "agreement": {"margin": 3.0, "all methods": {"on_each_member's_sign": {"agree": 2, "disagree": 0}, "on_each_pair's_order": {"agree": 1, "disagree": 0}}, "PBEsol against r²SCAN+rVV10": {"on_each_member's_sign": {"agree": 2, "disagree": 0}, "on_each_pair's_order": {"agree": 1, "disagree": 0}, "mean_difference": 16.3, "mean_absolute_difference_as_percent_of_the_mean_size": 10.8, "mean_absolute_difference_in_changes_between_members_as_percent_of_their_mean_size": 28.6}, "RPBE against r²SCAN+rVV10": {"on_each_member's_sign": {"agree": 2, "disagree": 0}, "on_each_pair's_order": {"agree": 1, "disagree": 0}, "mean_difference": -26.9, "mean_absolute_difference_as_percent_of_the_mean_size": 13.4, "mean_absolute_difference_in_changes_between_members_as_percent_of_their_mean_size": 31.4}, "LDA against r²SCAN+rVV10": {"on_each_member's_sign": {"agree": 2, "disagree": 0}, "on_each_pair's_order": {"agree": 1, "disagree": 0}, "mean_difference": 32.3, "mean_absolute_difference_as_percent_of_the_mean_size": 16.2, "mean_absolute_difference_in_changes_between_members_as_percent_of_their_mean_size": 33.2}}}, {"quantity": "the step's dipole, in debye for each period, with its lowest ending", "methods_and_checks": [{"for": ["Co"], "about": "Single points in VASP on PBEsol's structures, each stretched to the method's own bulk lattice, at 0 K and with no reconstruction. The slabs are about 18 Å thick, with 0.3 eV of smearing. The method missed our check against 13 measured step energies: r²SCAN+rVV10 was within 20% on Cu, Ag, Pt and Pb, but far off on TiN(111) and Nb(110). Its dipoles were 28% and 76% under two measured ones. For cobalt, r²SCAN+rVV10 may be unreliable. Unlike PBEsol, RPBE and the LDA, it puts the fcc crystal below the hcp one in our runs, and its energies of steps on fcc Co(100) are 53 to 71% above PBEsol's."}, {"for": ["Ru"], "about": "Single points in VASP on PBEsol's structures, each stretched to the method's own bulk lattice, at 0 K and with no reconstruction. The slabs are about 18 Å thick, with 0.3 eV of smearing. The method missed our check against 13 measured step energies: r²SCAN+rVV10 was within 20% on Cu, Ag, Pt and Pb, but far off on TiN(111) and Nb(110). Its dipoles were 28% and 76% under two measured ones."}], "members": [{"member": "Co", "r²SCAN+rVV10": 0.103, "PBEsol": 0.153, "RPBE": 0.14}, {"member": "Ru", "note": "Of the first ending: In r²SCAN+rVV10, spin lowers the thinner slab by 94 meV for each period of step, so that method's values, which are without spin, aren't of its lowest state. The other methods weren't tried with spin.", "r²SCAN+rVV10": 0.198, "PBEsol": 0.198, "RPBE": 0.193, "LDA": 0.195}], "agreement": {"margin": 0.02, "all methods": {"on_each_member's_sign": {"agree": 2, "disagree": 0}, "on_each_pair's_order": {"agree": 1, "disagree": 0}}, "PBEsol against r²SCAN+rVV10": {"on_each_member's_sign": {"agree": 2, "disagree": 0}, "on_each_pair's_order": {"agree": 1, "disagree": 0}, "mean_difference": 0.025, "mean_absolute_difference_as_percent_of_the_mean_size": 16.6, "mean_absolute_difference_in_changes_between_members_as_percent_of_their_mean_size": 52.6}, "RPBE against r²SCAN+rVV10": {"on_each_member's_sign": {"agree": 2, "disagree": 0}, "on_each_pair's_order": {"agree": 1, "disagree": 0}, "mean_difference": 0.016, "mean_absolute_difference_as_percent_of_the_mean_size": 14.0, "mean_absolute_difference_in_changes_between_members_as_percent_of_their_mean_size": 44.2}}}]}